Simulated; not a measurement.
{"formula": "SrY5S6", "space_group": "C2/m", "property": "Bader charges", "method": {"name": "r²SCAN, with Bader's analysis of the density", "program": "our DFT code", "known_error": "In our tests on over 100 crystals, our DFT code's and VASP's mean charges of an element differed by 0.01 e in the median, and by about 0.3 e at most, in perchlorates, where our DFT code's match a calculation with all the electrons."}, "notes": ["A Bader charge is not an oxidation state: in a salt it's usually smaller, and in an alloy it also counts how the atoms share the space.", "Our own script averages the atoms' charges, and gives any maximum of the density on a bond between two like atoms of a non-metal or metalloid to those atoms.", "Electrons between the atoms, as in an electride, count as an atom's unless the density has a maximum there."], "structure": {"cell": {"a": 6.847, "b": 11.867, "c": 6.862, "beta": 109.52}, "sites": [["Sr", "2a", 0, 0, 0], ["Y", "2d", 0, 0.5, 0.5], ["Y", "4g", 0, 0.3337, 0], ["Y", "4h", 0, 0.162, 0.5], ["S", "4i", 0.2579, 0, 0.7475], ["S", "8j", 0.2431, 0.3286, 0.7426]], "relaxed_in": "r²SCAN", "starting_structure": "a calculated one from the Alexandria database"}, "values": {"mean_charges_e": {"Sr": 1.37, "Y": 1.75, "S": -1.69}, "mean_basin_volumes_Å3": {"Sr": 17.0, "Y": 15.6, "S": 28.0}}, "ground_state": {"method": "r²SCAN", "program": "our DFT code", "energy_above_hull_meV_per_atom": 27, "magnetic_order": "none"}, "run_times": {"this_property": ["Our DFT code, r²SCAN single point with Bader charges (12 atoms, 360 k-points): 15 s on 16 vCPUs (AMD EPYC)."]}}